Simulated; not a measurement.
{"material": "Au(111) on NaTaO₃(120) (orthorhombic perovskite structure)", "family": "metal films on oxides and halides", "design": {"metal": "Au(111)", "substrate": "NaTaO3(120)"}, "interface": "Au(111) on NaTaO₃(120) (orthorhombic perovskite structure)", "metal_structure": "fcc", "model": "A clean film on a clean face, at 0 K. It is strained to a common cell with at least six of its atoms to a layer, and never to a smaller one or a multiple of that, even where the two lattices match, so it usually meets the face at many different sites. The work of adhesion is the work to part them, or twice the metal's surface energy if that is less. The contact angle follows from it by the Young–Dupré equation.", "method": "r²SCAN+rVV10 with PAW at 450 eV, in the DFT code. The learned potential PET-MAD searched for the face's reconstruction and the film's placing, and DFT relaxed the lowest that it found, with the ceramic's lower half held and the film's outer layers rigid. There is no dipole correction. Each material's crystal and surface energy, and an insulator's band edges, were calculated once beforehand, and aren't among this design's timed runs.", "check_against_measurements": {"summary": "The work of adhesion was compared with published wetting, mostly read at second hand (Harding 1970, Ogino 1973, Li 1992, Gladkikh 2015, and others). Nearly all is of liquid drops, whose works were divided by 0.78, the median ratio of the liquids' measured tensions to the calculated surface energies. On 46 pairs, changes were 0.73 J/m² off, against 0.84 for predicting none, but changes of substrate alone were no better than predicting none, and Fe, Co and Ni on silica came out about 1 J/m² too low. So the least change is supported only for a change of metal. A single contact angle, fitted to all pairs, does better, at 0.60. Pairs that reacted in the laboratory were left out, though some are allowed here, such as Ti on MgO. The angle was not scored, and the height and the barrier are unchecked. Three pairs that were found later, on Y₂O₃ and BaTiO₃, were missed by 0.4 to 0.6 J/m², and leave those figures nearly as they are. Only 16 of the listed crystals were compared, so the rest are unchecked, as are films of Sb, Bi and compounds.", "properties": {"work of adhesion": {"bar": "missed, with an error in a change of 0.73 J/m² where at most 0.45 was allowed, and 73% of signs right where 80% were needed", "least_change_taken_as_resolved": "0.8 J/m²"}}, "failed": {"a work of adhesion's change between two substrates": "an error in a change of 0.68 J/m², against a bar of 0.45 and 0.60 for predicting no change"}}, "warnings": ["A barrier below about 1 eV may be no barrier at all, since r²SCAN's Fermi level stops near its own conduction edge, which lies up to 0.8 eV below HSE06's.", "There is no Hubbard U, and no spin unless the metal is a magnet, so electrons that pass to the oxide's cations are poorly described."], "work_of_adhesion_J_per_m2": 0.43, "work_to_part_J_per_m2": 0.43, "work_to_part_before_sides_relax_J_per_m2": 0.47, "work_to_part_by_PET_MAD_J_per_m2": 0.11, "given_back_as_sides_relax_J_per_m2": {"film": 0.01, "ceramic": 0.02}, "contact_angle_degrees": 130, "metal_surface_energy_J_per_m2": 1.22, "ceramic_surface_energy_mean_of_both_faces_J_per_m2": 1.39, "first_layer_above_highest_ceramic_atom_angstrom": 2.24, "first_layer_to_nearest_ceramic_atom": {"Au–O": {"least_angstrom": 2.34, "mean_angstrom": 3.3, "film_atoms": 20, "film_atoms_near_the_least": 4, "near_means_within_angstrom": 0.35}, "Au–Na": {"least_angstrom": 3.04, "mean_angstrom": 3.7, "film_atoms": 20, "film_atoms_near_the_least": 9, "near_means_within_angstrom": 0.35}, "Au–Ta": {"least_angstrom": 3.72, "mean_angstrom": 4.44, "film_atoms": 20, "film_atoms_near_the_least": 5, "near_means_within_angstrom": 0.35}}, "in_the_top_angstrom_of_a_cell_of_the_bare_face": "2 O and 2 Na", "area_angstrom2": 146.3, "film_principal_strains": [0.0622, -0.0541], "angle_as_laid_between_film_shortest_in_plane_bond_and_face_shortest_repeat_degrees": 12.7, "k_mesh": [3, 2, 1], "electron_barrier_with_HSE06_edges_eV": 0.88, "ceramic_HSE06_gap_on_its_mesh_eV": 4.28, "barrier_range_over_the_middle_atoms_eV": 0.57, "barrier_definition": "The bulk's HSE06 conduction edge, lined up on the electrostatic potential at the slab's middle atoms, less the slab's r²SCAN+rVV10 Fermi level. The range is the span of those atoms' line-ups. That span is between single sites of a thin, relaxed slab, and isn't the mean's error. In 173 test designs the innermost atoms alone moved the mean by at most about 0.25 eV.", "bulk_HSE06_and_r2SCAN_edges_seconds_on_16_CPUs": 293, "crystals": ["NaTaO₃ is indexed in Pnma, with a = 5.504 Å, b = 7.742 Å, c = 5.435 Å, as DFT relaxed it. It started from the Crystallography Open Database's entry 2310716, which PET-MAD relaxed first."], "structure_relaxed_by_PET_MAD": {"cell_angstrom": [[0.0, -10.87, 0.0], [13.458, -5.435, 0.0], [0.0, 0.0, 30.957]], "elements": ["O", "O", "O", "O", "Na", "Na", "O", "O", "Ta", "Ta", "Ta", "Ta", "O", "O", "Na", "Na", "O", "O", "O", "O", "O", "O", "O", "O", "Na", "Na", "O", "O", "Ta", "Ta", "Ta", "Ta", "O", "O", "Na", "Na", "O", "O", "O", "O", "O", "O", "O", "O", "Na", "Na", "O", "O", "Ta", "Ta", "Ta", "Ta", "O", "O", "Na", "Na", "O", "O", "O", "O", "O", "O", "O", "O", "Na", "Na", "O", "O", "Ta", "Ta", "Ta", "Ta", "O", "O", "Na", "Na", "O", "O", "O", "O", "O", "O", "O", "O", "Na", "Na", "O", "O", "Ta", "Ta", "Ta", "Ta", "O", "O", "Na", "Na", "O", "O", "O", "O", "O", "O", "O", "O", "Na", "Na", "O", "O", "Ta", "Ta", "Ta", "Ta", "O", "O", "Na", "Na", "O", "O", "O", "O", "Au", "Au", "Au", "Au", "Au", "Au", "Au", "Au", "Au", "Au", "Au", "Au", "Au", "Au", "Au", "Au", "Au", "Au", "Au", "Au", "Au", "Au", "Au", "Au", "Au", "Au", "Au", "Au", "Au", "Au", "Au", "Au", "Au", "Au", "Au", "Au", "Au", "Au", "Au", "Au", "Au", "Au", "Au", "Au", "Au", "Au", "Au", "Au", "Au", "Au", "Au", "Au", "Au", "Au", "Au", "Au", "Au", "Au", "Au", "Au", "Au", "Au", "Au", "Au", "Au", "Au", "Au", "Au", "Au", "Au", "Au", "Au", "Au", "Au", "Au", "Au", "Au", "Au", "Au", "Au"], "positions_angstrom": [[12.716, -8.092, 5.554], [12.716, -13.527, 5.554], [5.953, -8.476, 5.5], [5.953, -3.041, 5.5], [10.524, -8.106, 6.199], [10.524, -13.541, 6.199], [3.588, -6.007, 6.743], [3.588, -11.441, 6.743], [6.858, -8.115, 6.979], [6.858, -13.55, 6.979], [0.262, -8.108, 7.012], [0.262, -2.673, 7.012], [10.336, -10.326, 6.775], [10.336, -4.891, 6.775], [3.781, -8.226, 6.118], [3.781, -2.792, 6.118], [8.191, -6.785, 6.868], [8.191, -12.22, 6.868], [1.773, -9.252, 7.057], [1.773, -3.817, 7.057], [0.773, -6.357, 7.476], [0.773, -0.923, 7.476], [7.652, -9.653, 7.7], [7.652, -4.218, 7.7], [12.231, -5.42, 8.257], [12.231, -10.854, 8.257], [5.58, -7.69, 8.258], [5.58, -2.256, 8.258], [9.204, -10.899, 8.034], [9.204, -5.464, 8.034], [2.504, -10.9, 8.044], [2.504, -5.466, 8.044], [12.582, -8.591, 8.396], [12.582, -14.026, 8.396], [5.71, -10.842, 8.475], [5.71, -5.407, 8.475], [10.265, -6.972, 8.657], [10.265, -12.407, 8.657], [3.756, -9.712, 8.953], [3.756, -4.277, 8.953], [3.012, -6.991, 9.247], [3.012, -1.557, 9.247], [10.068, -9.651, 9.373], [10.068, -4.216, 9.373], [1.124, -8.166, 10.043], [1.124, -2.732, 10.043], [7.855, -5.895, 9.793], [7.855, -11.33, 9.793], [11.182, -8.152, 9.986], [11.182, -13.587, 9.986], [4.419, -8.152, 9.982], [4.419, -2.717, 9.982], [1.217, -10.447, 9.888], [1.217, -5.012, 9.888], [8.068, -8.221, 10.107], [8.068, -13.656, 10.107], [12.371, -6.576, 10.298], [12.371, -12.01, 10.298], [5.993, -9.293, 10.545], [5.993, -3.858, 10.545], [5.312, -6.584, 10.804], [5.313, -12.018, 10.805], [12.338, -9.329, 11.017], [12.338, -14.764, 11.022], [3.246, -5.486, 11.214], [3.248, -10.922, 11.225], [10.091, -7.735, 11.444], [10.092, -13.174, 11.445], [0.118, -10.862, 11.334], [0.118, -5.429, 11.337], [6.88, -10.877, 11.335], [6.88, -5.442, 11.338], [3.452, -8.596, 11.533], [3.451, -3.156, 11.535], [10.175, -10.878, 11.289], [10.17, -5.44, 11.291], [1.27, -6.897, 11.977], [1.27, -1.462, 11.967], [8.274, -9.703, 12.087], [8.272, -4.269, 12.097], [7.549, -6.987, 12.385], [7.558, -12.417, 12.38], [1.001, -9.641, 12.636], [0.991, -4.196, 12.635], [5.593, -8.14, 12.846], [5.601, -2.693, 12.841], [12.178, -5.884, 12.963], [12.172, -11.327, 12.936], [2.087, -8.179, 13.297], [2.078, -2.733, 13.296], [8.785, -8.193, 13.286], [8.785, -13.62, 13.292], [5.669, -10.43, 13.078], [5.667, -4.979, 13.068], [12.503, -8.156, 13.056], [12.504, -13.596, 13.065], [3.694, -7.008, 13.723], [3.696, -1.574, 13.737], [10.524, -9.102, 13.876], [10.515, -14.548, 13.886], [9.55, -6.539, 14.273], [9.565, -11.982, 14.28], [3.08, -9.588, 14.422], [3.042, -4.15, 14.421], [7.593, -5.428, 15.409], [7.635, -10.908, 15.396], [0.983, -7.618, 14.582], [0.972, -2.156, 14.57], [4.444, -10.862, 14.389], [4.42, -5.409, 14.361], [11.061, -10.843, 14.331], [11.046, -5.414, 14.344], [7.715, -8.724, 14.598], [7.698, -3.257, 14.601], [0.868, -10.848, 15.371], [0.896, -5.422, 15.341], [5.333, -5.625, 15.9], [5.394, -11.113, 15.908], [12.094, -10.848, 15.797], [12.043, -5.418, 15.849], [6.526, -14.164, 18.278], [5.823, -11.196, 18.262], [5.14, -19.082, 18.299], [4.499, -16.065, 18.253], [9.18, -15.279, 18.242], [8.551, -12.291, 18.242], [7.837, -20.133, 18.236], [7.215, -17.232, 18.316], [11.925, -16.366, 18.241], [11.192, -13.363, 18.287], [10.494, -21.2, 18.262], [9.887, -18.26, 18.254], [14.632, -17.506, 18.254], [13.886, -14.385, 18.255], [13.221, -22.343, 18.285], [12.571, -19.355, 18.274], [3.817, -13.124, 18.27], [16.52, -15.495, 18.256], [15.936, -23.398, 18.228], [15.243, -20.447, 18.224], [6.14, -15.823, 20.687], [5.461, -12.826, 20.68], [4.778, -9.856, 20.68], [4.108, -17.711, 20.683], [8.832, -16.914, 20.711], [8.168, -13.927, 20.707], [7.466, -10.929, 20.654], [6.801, -18.824, 20.719], [11.526, -17.986, 20.668], [10.861, -15.031, 20.668], [10.161, -12.007, 20.701], [9.499, -19.898, 20.708], [14.22, -19.099, 20.708], [13.543, -16.096, 20.654], [12.852, -13.102, 20.706], [12.182, -20.981, 20.695], [16.918, -20.193, 20.678], [16.224, -17.184, 20.697], [15.552, -14.183, 20.711], [14.874, -22.072, 20.687], [5.75, -17.462, 23.09], [5.077, -14.473, 23.09], [4.404, -11.484, 23.09], [3.732, -8.494, 23.09], [8.442, -18.549, 23.09], [7.769, -15.56, 23.09], [7.096, -12.57, 23.09], [6.423, -9.581, 23.09], [11.133, -19.636, 23.09], [10.46, -16.646, 23.09], [9.788, -13.657, 23.09], [9.115, -10.668, 23.09], [13.825, -20.723, 23.09], [13.152, -17.734, 23.09], [12.479, -14.744, 23.09], [11.806, -11.755, 23.09], [16.517, -21.81, 23.09], [15.844, -18.82, 23.09], [15.171, -15.831, 23.09], [14.498, -12.842, 23.09], [6.648, -14.201, 25.457], [5.975, -11.212, 25.457], [5.302, -19.092, 25.457], [4.629, -16.103, 25.457], [9.339, -15.288, 25.457], [8.666, -12.299, 25.457], [7.993, -20.179, 25.457], [7.32, -17.19, 25.457], [12.031, -16.375, 25.457], [11.358, -13.386, 25.457], [10.685, -21.266, 25.457], [10.012, -18.277, 25.457], [14.722, -17.462, 25.457], [14.049, -14.473, 25.457], [13.376, -22.353, 25.457], [12.704, -19.364, 25.457], [3.956, -13.114, 25.457], [16.741, -15.56, 25.457], [16.068, -23.44, 25.457], [15.395, -20.451, 25.457]]}, "structure_relaxed_by_DFT": {"cell_angstrom": [[0.0, -10.87, 0.0], [13.458, -5.435, 0.0], [0.0, 0.0, 30.957]], "elements": ["O", "O", "O", "O", "Na", "Na", "O", "O", "Ta", "Ta", "Ta", "Ta", "O", "O", "Na", "Na", "O", "O", "O", "O", "O", "O", "O", "O", "Na", "Na", "O", "O", "Ta", "Ta", "Ta", "Ta", "O", "O", "Na", "Na", "O", "O", "O", "O", "O", "O", "O", "O", "Na", "Na", "O", "O", "Ta", "Ta", "Ta", "Ta", "O", "O", "Na", "Na", "O", "O", "O", "O", "O", "O", "O", "O", "Na", "Na", "O", "O", "Ta", "Ta", "Ta", "Ta", "O", "O", "Na", "Na", "O", "O", "O", "O", "O", "O", "O", "O", "Na", "Na", "O", "O", "Ta", "Ta", "Ta", "Ta", "O", "O", "Na", "Na", "O", "O", "O", "O", "O", "O", "O", "O", "Na", "Na", "O", "O", "Ta", "Ta", "Ta", "Ta", "O", "O", "Na", "Na", "O", "O", "O", "O", "Au", "Au", "Au", "Au", "Au", "Au", "Au", "Au", "Au", "Au", "Au", "Au", "Au", "Au", "Au", "Au", "Au", "Au", "Au", "Au", "Au", "Au", "Au", "Au", "Au", "Au", "Au", "Au", "Au", "Au", "Au", "Au", "Au", "Au", "Au", "Au", "Au", "Au", "Au", "Au", "Au", "Au", "Au", "Au", "Au", "Au", "Au", "Au", "Au", "Au", "Au", "Au", "Au", "Au", "Au", "Au", "Au", "Au", "Au", "Au", "Au", "Au", "Au", "Au", "Au", "Au", "Au", "Au", "Au", "Au", "Au", "Au", "Au", "Au", "Au", "Au", "Au", "Au", "Au", "Au"], "positions_angstrom": [[12.716, -8.092, 5.554], [12.716, -13.527, 5.554], [5.953, -8.476, 5.5], [5.953, -3.041, 5.5], [10.524, -8.106, 6.199], [10.524, -13.541, 6.199], [3.588, -6.007, 6.743], [3.588, -11.441, 6.743], [6.858, -8.115, 6.979], [6.858, -13.55, 6.979], [0.262, -8.108, 7.012], [0.262, -2.673, 7.012], [10.336, -10.326, 6.775], [10.336, -4.891, 6.775], [3.781, -8.226, 6.118], [3.781, -2.792, 6.118], [8.191, -6.785, 6.868], [8.191, -12.22, 6.868], [1.773, -9.252, 7.057], [1.773, -3.817, 7.057], [0.773, -6.357, 7.476], [0.773, -0.923, 7.476], [7.652, -9.653, 7.7], [7.652, -4.218, 7.7], [12.231, -5.42, 8.257], [12.231, -10.854, 8.257], [5.58, -7.69, 8.258], [5.58, -2.256, 8.258], [9.204, -10.899, 8.034], [9.204, -5.464, 8.034], [2.504, -10.9, 8.044], [2.504, -5.466, 8.044], [12.582, -8.591, 8.396], [12.582, -14.026, 8.396], [5.71, -10.842, 8.475], [5.71, -5.407, 8.475], [10.265, -6.972, 8.657], [10.265, -12.407, 8.657], [3.756, -9.712, 8.953], [3.756, -4.277, 8.953], [3.012, -6.991, 9.247], [3.012, -1.557, 9.247], [10.068, -9.651, 9.373], [10.068, -4.216, 9.373], [1.124, -8.166, 10.043], [1.124, -2.732, 10.043], [7.855, -5.895, 9.793], [7.855, -11.33, 9.793], [11.182, -8.152, 9.986], [11.182, -13.587, 9.986], [4.419, -8.152, 9.982], [4.419, -2.717, 9.982], [1.217, -10.447, 9.888], [1.217, -5.012, 9.888], [8.068, -8.221, 10.107], [8.068, -13.656, 10.107], [12.371, -6.576, 10.298], [12.371, -12.01, 10.298], [5.993, -9.293, 10.545], [5.993, -3.858, 10.545], [5.308, -6.582, 10.797], [5.31, -12.017, 10.794], [12.363, -9.308, 11.02], [12.363, -14.74, 11.024], [3.231, -5.504, 11.228], [3.233, -10.94, 11.234], [10.088, -7.736, 11.435], [10.086, -13.168, 11.432], [0.114, -10.866, 11.326], [0.114, -5.43, 11.33], [6.88, -10.869, 11.328], [6.88, -5.437, 11.332], [3.445, -8.6, 11.527], [3.446, -3.166, 11.527], [10.182, -10.882, 11.289], [10.175, -5.451, 11.281], [1.201, -6.944, 11.948], [1.201, -1.51, 11.936], [8.289, -9.713, 12.074], [8.286, -4.278, 12.08], [7.544, -6.992, 12.37], [7.549, -12.42, 12.363], [1.061, -9.711, 12.66], [1.051, -4.266, 12.665], [5.563, -8.095, 12.871], [5.575, -2.659, 12.869], [12.136, -5.865, 12.911], [12.142, -11.294, 12.913], [2.077, -8.175, 13.28], [2.07, -2.725, 13.281], [8.776, -8.197, 13.281], [8.778, -13.619, 13.275], [5.692, -10.393, 13.035], [5.703, -4.959, 13.047], [12.498, -8.14, 13.071], [12.497, -13.573, 13.075], [3.564, -6.822, 13.583], [3.574, -1.385, 13.575], [10.511, -9.093, 13.885], [10.504, -14.536, 13.871], [9.542, -6.55, 14.249], [9.568, -11.992, 14.247], [3.212, -9.394, 14.443], [3.189, -3.951, 14.444], [7.591, -5.453, 15.248], [7.638, -10.953, 15.283], [0.926, -7.661, 14.544], [0.927, -2.18, 14.536], [4.453, -10.798, 14.334], [4.434, -5.35, 14.327], [11.053, -10.833, 14.332], [11.033, -5.405, 14.317], [7.67, -8.723, 14.565], [7.658, -3.247, 14.559], [0.885, -10.818, 15.244], [0.899, -5.434, 15.196], [5.373, -5.779, 15.792], [5.433, -11.274, 15.761], [12.143, -10.86, 15.752], [12.113, -5.411, 15.75], [6.47, -14.214, 18.041], [5.762, -11.23, 18.082], [5.043, -19.114, 18.056], [4.387, -16.054, 18.048], [9.107, -15.33, 17.974], [8.489, -12.342, 18.009], [7.743, -20.138, 18.002], [7.14, -17.274, 18.1], [11.851, -16.387, 18.07], [11.111, -13.409, 18.036], [10.374, -21.203, 18.011], [9.812, -18.288, 17.973], [14.569, -17.561, 18.038], [13.829, -14.415, 18.03], [13.15, -22.4, 18.069], [12.485, -19.377, 18.044], [3.748, -13.162, 18.017], [16.439, -15.545, 17.997], [15.862, -23.422, 17.963], [15.151, -20.474, 17.989], [6.115, -15.859, 20.398], [5.442, -12.873, 20.394], [4.741, -9.89, 20.392], [4.078, -17.739, 20.392], [8.807, -16.953, 20.412], [8.148, -13.966, 20.409], [7.452, -10.962, 20.38], [6.762, -18.862, 20.426], [11.495, -18.017, 20.389], [10.825, -15.061, 20.389], [10.14, -12.039, 20.4], [9.467, -19.915, 20.412], [14.183, -19.138, 20.416], [13.535, -16.129, 20.383], [12.82, -13.14, 20.409], [12.142, -21.016, 20.389], [16.877, -20.214, 20.404], [16.209, -17.227, 20.403], [15.532, -14.208, 20.409], [14.842, -22.106, 20.396], [5.782, -17.508, 22.739], [5.11, -14.519, 22.739], [4.437, -11.53, 22.739], [3.764, -8.541, 22.739], [8.474, -18.595, 22.739], [7.801, -15.606, 22.739], [7.128, -12.617, 22.739], [6.455, -9.628, 22.739], [11.166, -19.682, 22.739], [10.493, -16.693, 22.739], [9.82, -13.704, 22.739], [9.147, -10.715, 22.739], [13.857, -20.769, 22.739], [13.184, -17.78, 22.739], [12.511, -14.791, 22.739], [11.838, -11.802, 22.739], [16.549, -21.856, 22.739], [15.876, -18.867, 22.739], [15.203, -15.878, 22.739], [14.53, -12.889, 22.739], [6.68, -14.248, 25.106], [6.007, -11.258, 25.106], [5.334, -19.139, 25.106], [4.661, -16.15, 25.106], [9.371, -15.334, 25.106], [8.698, -12.345, 25.106], [8.025, -20.226, 25.106], [7.352, -17.237, 25.106], [12.063, -16.421, 25.106], [11.39, -13.432, 25.106], [10.717, -21.313, 25.106], [10.044, -18.324, 25.106], [14.754, -17.508, 25.106], [14.081, -14.519, 25.106], [13.408, -22.4, 25.106], [12.736, -19.41, 25.106], [3.988, -13.16, 25.106], [16.773, -15.606, 25.106], [16.1, -23.487, 25.106], [15.427, -20.498, 25.106]]}, "run_times": ["search of a film's placings with PET-MAD (200 atoms): 232 s on 16 vCPUs (AMD EPYC).", "r²SCAN+rVV10 relaxation of a slab, 5 runs (80 to 200 atoms): 156 to 1,841 s each on 16 vCPUs (AMD EPYC, Intel Xeon).", "r²SCAN+rVV10 levels of a slab (200 atoms): 532 s on 16 vCPUs (AMD EPYC)."]}